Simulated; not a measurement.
{"formula": "Na6TiI8", "space_group": "R-3m", "property": "magnetic ordering temperature, exchange couplings and magnons", "method": {"name": "r²SCAN+U+rVV10 (U = 1.4 eV on Ti) fit to collinear orders' energies, with a classical Monte Carlo", "program": "The DFT code and UppASD 6.0.2", "known_error": "On oxides and fluorides with a U it was mostly too low, and came within a quarter of the measured ordering temperature for 7 of 9 in our first test but only 1 of 11 in a second, where it gave 0.1 to 2 times the measured one, and it was far too high for a ferromagnetic iodide."}, "notes": ["These values belong to the calculated collinear order, which may well not be the real one, and another order would have others.", "The couplings are from the energies of collinear orders, with the relaxed crystal held. 6 runs were made, in cells of up to 30 atoms. The k-meshes have 12 to 16 points.", "The model leaves out anisotropy, which can hold a collinear order against a small gain.", "The Curie–Weiss temperature is much rougher than an ordering temperature, and can have the wrong sign where couplings compete.", "A coupling's neighbours are the number of such pairs that an atom of its first site has, on average.", "With the same couplings, quantum spins S would have mean-field and Curie–Weiss temperatures (S + 1)/S times as large as these classical ones.", "With a U the couplings and magnons may still be too strong. Classical spins order too low, which can hide that in the temperature.", "The values leave out spin–orbit coupling.", "The remaining notes are on the crystal's structure and ground state.", "In our tests on five chlorides and bromides, the gap in r²SCAN with a U was up to 1.5 eV too narrow.", "r²SCAN+U+rVV10 can choose the wrong magnetic order, or give one to a crystal that really has none.", "With a U, an order of the d orbitals can distort a crystal far more than it really does."], "caution": "Some of these results are doubtful; see the notes after them.", "values": {"curie_temperature_K": null, "mean_field_temperature_K": null, "curie_weiss_temperature_K": -0.86, "model_keeps_the_order": false, "magnon_bandwidth_meV": null, "mean_spins_with_what_they_induce_μB": {"Ti": 2.0}, "chief_couplings": [{"pair": "Ti–Ti", "distance_Å": 8.95, "neighbours": 6, "J_meV": 0.0}, {"pair": "Ti–Ti", "distance_Å": 8.99, "neighbours": 6, "J_meV": -0.03}]}, "structure": {"cell": {"a": 8.987, "c": 21.893}, "sites": [["Na", "9d", 0.5, 0, 0.5], ["Na", "9e", 0.5, 0, 0], ["Ti", "3a", 0, 0, 0], ["I", "6c", 0, 0, 0.2499], ["I", "18h", 0.1572, 0.8428, 0.0783]], "relaxed_in": "r²SCAN+U+rVV10 (U = 1.4 eV on Ti)", "starting_structure": "a calculated one, made by putting other elements into a structure from the Materials Project or the Crystallography Open Database and relaxing it with the learned potential PET-OMat"}, "ground_state": {"method": "r²SCAN+U+rVV10", "program": "dft", "energy_above_hull_meV_per_atom": 10, "magnetic_order": "ferromagnetic", "kind_of_order_is_decided_in_this_method": false}, "notes_on_the_results": {"notes": ["They are fitted to E = −Σ J e·e over pairs of unit vectors, so a positive J favours parallel spins. There are 2 couplings, out to 9.0 Å, which take in those of longer bonds. The fit misses the energies by 0.00 meV per spin, where those energies span 0.15 meV per spin. One of the orders lies 0.15 meV per spin below the calculated order.", "All of one atom's couplings add up to: Ti −0.22 meV.", "Cooled in UppASD, the model ends in a spiral or canted state, 0.16 meV per spin below this order. In that state the Ti–Ti pairs at 8.95 Å that are parallel in this order have a mean cosine of −0.02, and the Ti–Ti pairs at 8.99 Å that are parallel in this order have a mean cosine of −0.50.", "In a classical Monte Carlo (UppASD) the cooled state orders at 0.13 K, against 0.40 K in mean field. Since that state isn't the collinear order that was calculated, neither of its temperatures is given as a value. In one direction the order has next to no stiffness, so the Monte Carlo's figure depends much on the shape of the sample that was simulated, and isn't given as a value.", "The remaining notes are on the crystal's structure and ground state.", "The crystal's structure is within 0.1 Å of space group Fm-3m.", "The crystal's relaxation began in space group Fm-3m with 15 atoms in the primitive cell, and didn't keep that symmetry.", "The magnetic order is undecided, since the lowest states are too close to rank with confidence. The spins lie 9.0 Å or more apart and hardly couple, so they would be paramagnetic at all but the lowest temperatures.", "The gap depends on the order: in r²SCAN+U+rVV10 and on the same k-points, another state, with opposed spins and no net moment, has a gap that is 0.07 eV wider."]}, "run_times": {"this_property": ["r²SCAN+U+rVV10 single point, 6 runs (30 atoms, spin-polarised): from 9 s to 38 s (both of those: 16 k-points) on 16 vCPUs, summing to 2.6 min.", "UppASD, classical Heisenberg Monte Carlo temperature scan with the model's ground state (1 spin and 6 couplings per cell, supercells of some thousands of spins): 87 s on 16 vCPUs (AMD EPYC).", "Together these used 65 vCPU-minutes."]}}